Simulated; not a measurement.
{"formula": "Tl4CdI6", "space_group": "P4/mnc", "property": "relaxed structure and ground state", "method": {"name": "r²SCAN+rVV10", "program": "dft", "spin_orbit_shift_from": {"band gap": "r²SCAN+rVV10+SOC", "formation energy": "r²SCAN+rVV10+SOC"}, "in_general": "The crystal is relaxed with density functional theory in a plane-wave PAW code, using r²SCAN+rVV10, with spin. That is r²SCAN, a meta-GGA functional, with the nonlocal rVV10 term for dispersion forces. DFT starts from a learned potential's guess (PET-MAD or PET-OMat) where that lies near the starting structure, and from the starting structure too where the guess goes far. A few collinear magnetic orders are tried wherever a moment survives, and the relaxation keeps the starting symmetry unless such an order lowers it. All this is at 0 K, for perfectly ordered crystals, without zero-point energy, spin–orbit coupling or a Hubbard U."}, "caution": "Some of these results are doubtful; see the notes after them.", "values": {"volume_Å3_per_atom": 36.55, "density_g_per_cm3": 6.99, "formation_energy_eV_per_atom": -0.736, "cohesive_energy_eV_per_atom": 2.51, "band_gap_eV": 2.32, "least_direct_gap_eV": 2.32, "formation_energy_with_spin_orbit_eV_per_atom": -0.668, "band_gap_with_spin_orbit_eV": 1.94, "magnetic_order": "none"}, "structure": {"cell": {"a": 9.102, "c": 9.706}, "sites": [["Tl", "8g", 0.1457, 0.6457, 0.25], ["Cd", "2a", 0, 0, 0], ["I", "4e", 0, 0, 0.2933], ["I", "8h", 0.1417, 0.3122, 0]], "relaxed_in": "r²SCAN+rVV10", "starting_structure": "a measured one from the Crystallography Open Database", "before_relaxation": {"space_group": "P4/mnc", "cell": {"a": 9.229, "c": 9.605}, "sites": [["Tl", "8g", 0.1466, 0.6466, 0.25], ["Cd", "2a", 0, 0, 0], ["I", "4e", 0, 0, 0.289], ["I", "8h", 0.1411, 0.3157, 0]]}}, "measured": ["Measured at an unlisted temperature: a = 9.229 Å and c = 9.605 Å (Wang et al., Crystal Growth & Design, 2014; COD 4510234). The relaxed volume is 1.7% smaller. In the measured cell, the relaxed fractional coordinates put every atom within 0.05 Å of its measured place."], "notes_on_the_results": {"notes": ["Relaxed Tl₄CdI₆: space group P4/mnc, 22 atoms in the primitive cell, 36.55 Å³ per atom, 6.99 g/cm³", "Neighbours: Tl has 8 I at 3.45 to 3.89 Å and 1 Tl at 3.75 Å. Cd has 6 I (2 at 2.85 and 4 at 3.12 Å) [CdI₆ octahedron]. I1 has 1 Cd at 2.85 Å and 4 Tl at 3.51 Å. I2 has 1 Cd at 3.12 Å and 6 Tl (2 at 3.45, 2 at 3.59 and 2 at 3.89 Å).", "Formation energy: −0.736 eV per atom, from hcp Tl (space group P6_3/mmc), hcp Cd (space group P6_3/mmc) and solid I₂ (space group Cmce).", "Magnetism: no moments survive from a start with parallel spins.", "Band gap (r²SCAN+rVV10): 2.32 eV, direct, at Γ.", "Band gap in r²SCAN+rVV10, with spin–orbit coupling: 1.94 eV, against 2.32 eV without it. The edges weren't searched for, so the gap with it may be narrower. With it the gap is direct, or nearly so.", "In r²SCAN+rVV10 the coupling raises the formation energy by 0.068 eV per atom, to −0.668."], "on_the_method": {"caveats": ["The edges weren't searched for, so the gap with spin–orbit coupling may be narrower. With it the gap is direct, or nearly so."]}}, "run_times": {"this_calculation": ["r²SCAN+rVV10 single point (22 atoms, 3×3×3 k-mesh, spin-polarised): 10 s on 16 vCPUs (AMD EPYC).", "r²SCAN+rVV10 single point (22 atoms, 8 k-points): 14 s on 4 vCPUs (AMD EPYC).", "r²SCAN+rVV10 relaxation, 2 runs (22 atoms): 10 s (54 k-points, 2 steps) and 15 s (3×3×3 k-mesh, 7 steps) on 16 vCPUs (AMD EPYC).", "r²SCAN+rVV10 single point with band energies, 2 runs (22 atoms, 3×3×3 k-mesh): 12 s (bands at 5 k-points) and 20 s (bands at 52 k-points) on 16 vCPUs (AMD EPYC).", "r²SCAN+rVV10+SOC single point with band energies (22 atoms, 8 k-points, bands at 11 k-points): 26 s on 16 vCPUs (AMD EPYC).", "Together these used 26 vCPU-minutes."]}}